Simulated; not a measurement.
{"formula": "Au2SeCl6", "space_group": "C2/c", "property": "relaxed structure and formation energy", "method": {"name": "r²SCAN+rVV10", "program": "our DFT code", "known_error": "On crystals of molecules or chains in our tests, it missed measured formation enthalpies by 0.07 eV per atom and volumes by 3% on average. Its competing phases and elements may have used any of our builds. Put on one zero, their energies agreed within 0.13 meV per atom in nine of ten, but about one magnetic run in fifty ended in another state."}, "notes": ["The values with spin–orbit coupling rest on a further run, with no atom moved. All the others leave it out. In our tests on six compounds, our DFT code and VASP differed by 0.01 eV per atom on average in the coupling's effect on the formation energy.", "The hull is built from a list of measured and predicted phases of these elements, in the same method. Most of those were relaxed by a learned potential and then loosely by DFT, which in a few left the potential's cell as it was.", "In our tests the cohesive energies of 22 transition metals missed by 0.4 eV per atom on average, and a compound carries its elements' errors in proportion.", "A label such as Cl1 counts that element's sites, in the structure's order.", "The formation energy is relative to fcc Au, trigonal Se and Cl₂ molecules.", "Our list of phases has no other structure of this formula, so none was compared.", "In our tests on compounds of Rh, Ir, Pd, Pt or Au with oxygen or a halogen, the gap in r²SCAN+rVV10 was typically 30 to 50% narrower than HSE06's, which may itself be too wide.", "With spin–orbit coupling a gap in r²SCAN+rVV10 is usually too narrow, so it needn't be nearer the real one than the gap without."], "caution": "Some of these results are doubtful; see the notes after them.", "structure": {"cell": {"a": 12.539, "b": 12.469, "c": 6.035, "beta": 98.03}, "sites": [["Au", "8f", 0.119, 0.0012, 0.3691], ["Se", "4e", 0, 0.4051, 0.25], ["Cl", "8f", 0.1051, 0.2888, 0.1176], ["Cl", "8f", 0.1199, 0.4259, 0.5998], ["Cl", "8f", 0.1274, 0.1411, 0.6243]], "relaxed_in": "r²SCAN+rVV10", "before_relaxation": {"source": "a calculated one from the Alexandria database", "space_group": "C2/c", "cell": {"a": 14.082, "b": 14.344, "c": 6.309, "beta": 99.92}, "sites": [["Au", "8f", 0.1134, 0.0005, 0.3069], ["Se", "4e", 0, 0.4198, 0.25], ["Cl", "8f", 0.0966, 0.3173, 0.1357], ["Cl", "8f", 0.1057, 0.4354, 0.5976], ["Cl", "8f", 0.1193, 0.1195, 0.5604]]}}, "values": {"formation_energy_eV_per_atom": -0.38, "energy_above_hull_meV_per_atom": 71, "cohesive_energy_eV_per_atom": 2.4, "band_gap_eV": 1.49, "gap_is_direct": true, "least_direct_gap_eV": 1.49, "density_g_per_cm3": 4.87, "volume_Å3_per_atom": 25.95, "magnetic_order": "none", "formation_energy_with_spin_orbit_eV_per_atom": -0.366, "band_gap_with_spin_orbit_eV": 1.35, "least_direct_gap_with_spin_orbit_eV": 1.35, "dimensions_of_bonding": 1, "is_polar": false, "nearest_neighbours_Å": {"Se–Cl": 2.18, "Au–Cl": 2.32}, "neighbours": {"Au": "2 Cl at 2.32 Å (175° apart) and 2 Au at 3.02 Å [1 more Cl at 3.38 Å]", "Se": "6 Cl (2 at 2.18, 2 at 2.43 and 2 at 2.81 Å)", "Cl1": "1 Se at 2.18 Å", "Cl2": "2 Se at 2.43 and 2.81 Å (94° apart)", "Cl3": "2 Au at 2.32 Å (81° apart)"}, "lowest_mixture_of_other_formulas": [{"formula": "AuSeCl7", "space_group": "P2_1/c", "share_of_atoms": 0.5, "formation_energy_eV_per_atom": -0.507, "structure_is_from": "the Materials Project"}, {"formula": "AuCl2", "space_group": "P-1", "share_of_atoms": 0.333, "formation_energy_eV_per_atom": -0.421, "structure_is_from": "the Materials Project"}, {"formula": "AuSeCl", "space_group": "Pnma", "share_of_atoms": 0.167, "formation_energy_eV_per_atom": -0.343, "structure_is_by_analogy": true}], "energy_above_that_mixture_meV_per_atom": 71}, "notes_on_the_results": {"notes": ["DFT reaches this structure both by itself and after a learned potential has taken the relaxation's first steps. No distortion of lower symmetry was looked for, except any that an order of spins or orbitals brings, so the crystal may be unstable against one.", "The crystal's relaxation moved far from the starting structure.", "Through its 6 Cl, Se shares edges with 2 Se. That count leaves out Au.", "The strongest bonds, judged by their lengths, form chains and separate SeCl₄ groups, and the shortest contact between those is Se–Cl at 2.81 Å. That joins two of one kind of part, and not parts of different kinds.", "No moments survive from a start with parallel spins.", "The band gap is direct, at a point near k = (0.43, 0, 0). The valence bands are as high at the zone-boundary point k = (0, 1, 0), to within 0.01 eV. Here k is in the reciprocal axes of the conventional cell."]}, "run_times": {"relaxation_and_ground_state": ["The learned potential PET-MAD, first guess at the structure, which DFT may not use (18 atoms): 19 s on 4 vCPUs (AMD EPYC).", "Our DFT code, r²SCAN+rVV10 single point, 2 runs (18 atoms, spin-polarised): 15 s (24 k-points) and 18 s (16 k-points) on 16 vCPUs (Intel Xeon).", "Our DFT code, r²SCAN+rVV10 single point (18 atoms, 16 k-points): 16 s on 4 vCPUs (Intel Xeon).", "Our DFT code, r²SCAN+rVV10 relaxation, 5 runs (18 atoms): from 8 s (24 k-points, 2 steps) to 27 s (24 k-points, 13 steps) on 16 vCPUs (Intel Xeon), summing to 82 s.", "Our DFT code, r²SCAN+rVV10 single point with band energies, 2 runs (18 atoms, 24 k-points): 13 s (bands at 16 k-points) and 18 s (bands at 46 k-points) on 16 vCPUs (Intel Xeon).", "Our DFT code, r²SCAN+rVV10+SOC single point with band energies, 2 runs (18 atoms, 16 k-points): 21 s (bands at 11 k-points) and 22 s (with a search for the band edges over many further k-points) on 16 vCPUs (Intel Xeon).", "Together these used 53 vCPU-minutes."]}}